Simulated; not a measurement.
{"formula": "WMo2S6", "space_group": "P-6m2", "property": "piezoelectric response", "method": {"name": "r²SCAN+rVV10, from the Berry phases and stresses of strained cells, the Born charges and the vibrations at Γ, at 0 K, with the response to a field in r²SCAN", "program": "dft", "known_error": "In our tests of r²SCAN on three crystals like wurtzite, d₃₃ was 2 to 20% from the measured one, and a soft crystal's coefficients, or those whose electrons' and atoms' parts largely cancel, can be much further off."}, "notes": ["The coefficients are the independent ones of one domain, in Voigt's notation, with x along a and y in the plane of a and b. e is for a held strain, and d for a free crystal. Both change sign in the inverted crystal.", "The values leave out spin–orbit coupling."], "caution": "Some of these results are doubtful; see the notes after them.", "values": {"largest_longitudinal_e_C_per_m2": null, "largest_longitudinal_d_pC_per_N": null, "largest_shear_d_pC_per_N": null, "size_of_hydrostatic_d_pC_per_N": null, "largest_longitudinal_g_mV_m_per_N": null, "largest_thickness_coupling_k2_percent": null, "largest_shear_thickness_coupling_k2_percent": null, "largest_clamped_film_e31f_C_per_m2": null, "largest_harvesting_figure_GPa": null, "e_C_per_m2": null, "d_pC_per_N": null}, "structure": {"cell": {"a": 3.171, "c": 19.269}, "sites": [["W", "1a", 0, 0, 0], ["Mo", "2h", "1/3", "2/3", 0.3234], ["S", "2g", 0, 0, 0.2427], ["S", "2g", 0, 0, 0.4042], ["S", "2h", "1/3", "2/3", 0.0811]], "relaxed_in": "r²SCAN+rVV10", "starting_structure": "a calculated one from the Alexandria database"}, "ground_state": {"method": "r²SCAN+rVV10", "program": "dft", "energy_above_hull_meV_per_atom": 8, "magnetic_order": "none"}, "notes_on_the_results": {"notes": ["No reliable coefficients were found. With the atoms free, the lowest eigenvalue of the elastic constants, which counts a shear's constant twice, is −423.4 GPa, and still −13.5 GPa with the vibrations and strains stiffened by their likely error, so in this method the structure is mechanically unstable. The lowest eigenvalue belongs to the strain ε₄, with x along a and y in the plane of a and b. What the strained cells gave in r²SCAN+rVV10 follows. Those numbers are for a cell that is held in this shape, and don't count as results. Elastic constants, with the atoms free and no field: C₁₁ = 233, C₁₂ = 57.9, C₁₃ = 8.0, C₃₃ = 43.0 and C₄₄ = −212 GPa. Piezoelectric stress coefficient, with x along a and y in the plane of a and b: e₂₂ = 0.23 C/m².", "The lowest vibration at Γ, at 5 cm⁻¹, is too near zero to tell whether the crystal would distort.", "The remaining notes are on the crystal's structure and ground state.", "At its size, the gap in r²SCAN+rVV10 is typically 20 to 40% too narrow, by our tests, and can be under half the real one."]}, "run_times": {"this_property": ["r²SCAN+rVV10 finite-difference Γ-point phonons with their ground state (9 atoms, 162 k-points): 26 s on 16 vCPUs (AMD EPYC).", "r²SCAN DFPT permittivity and Born charges with their ground state (9 atoms, 162 k-points, further k-points of its own for the field's response): 18 s on 16 vCPUs (AMD EPYC).", "r²SCAN+rVV10 single point with Berry-phase polarisation, 5 runs (9 atoms, 242 k-points): 24 to 52 s each on 4 vCPUs (Intel Xeon), summing to 3.1 min.", "Together these used 24 vCPU-minutes."]}}